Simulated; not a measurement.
{"formula": "MgCu2Al", "space_group": "Fm-3m", "property": "Bader charges", "method": {"name": "r²SCAN, with Bader's analysis of the density", "program": "our DFT code", "known_error": "In our tests on over 100 crystals, our DFT code's and VASP's mean charges of an element differed by 0.01 e in the median, and by about 0.3 e at most, in perchlorates, where our DFT code's match a calculation with all the electrons."}, "notes": ["A Bader charge is not an oxidation state: in a salt it's usually smaller, and in an alloy it also counts how the atoms share the space.", "Our own script averages the atoms' charges, and gives any maximum of the density on a bond between two like atoms of a non-metal or metalloid to those atoms.", "Electrons between the atoms, as in an electride, count as an atom's unless the density has a maximum there."], "values": {"mean_charges_e": {"Mg": 1.6, "Cu": -1.26, "Al": 0.93}, "mean_basin_volumes_Å3": {"Mg": 5.2, "Cu": 19.3, "Al": 11.4}}, "structure": {"cell": {"a": 6.043}, "sites": [["Mg", "4a", 0, 0, 0], ["Cu", "8c", 0.25, 0.25, 0.25], ["Al", "4b", 0.5, 0.5, 0.5]], "relaxed_in": "r²SCAN", "starting_structure": "a calculated one from the Alexandria database"}, "ground_state": {"method": "r²SCAN", "program": "our DFT code", "energy_above_hull_meV_per_atom": 53, "magnetic_order": "none"}, "run_times": {"this_property": ["Our DFT code, r²SCAN single point with Bader charges (4 atoms, 16×16×16 k-mesh): 11 s on 4 vCPUs (AMD EPYC)."]}}